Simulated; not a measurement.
{"material": "amorphous As₁₉S₄₄Se₃₇", "nominal_atomic_percent": {"As": 19.0, "S": 44.0, "Se": 37.0}, "how_its_cells_were_made": "A learned potential (a NEP) cooled 6 melts of about 100 atoms (starting temperature 1200 K) at 0.7 K/ps, under 0.3 GPa, and another, PET-MAD, annealed them. VASP, in r²SCAN+rVV10 without spin, then relaxed each glass's atoms and volume at 0 K. The melts were cooled under a load, which was chosen to bring six trial glasses near their measured densities. So fast a quench leaves more disorder than a real glass has, and the composition may really crystallise or unmix.", "cell": "Number 6 of 6. One cell's values scatter about the glass's.", "atoms_in_the_cell": {"As": 20, "S": 45, "Se": 38}, "structure": {"method": "A learned potential's quench, last relaxed in r²SCAN+rVV10 by our DFT code.", "cubic_cell_side_angstrom": 14.316, "positions_angstrom": {"As": [[7.84, 5.1, 13.71], [8.34, 14.0, 1.32], [9.43, 9.93, 4.57], [10.95, 1.0, 4.84], [12.15, 10.57, 11.28], [8.41, 8.54, 0.38], [4.49, 6.62, 13.78], [11.1, 5.01, 2.42], [4.96, 0.32, 8.38], [9.5, 2.36, 2.43], [14.01, 8.69, 6.67], [5.42, 3.85, 11.11], [5.76, 10.5, 14.2], [0.22, 13.97, 8.02], [6.59, 5.06, 6.15], [11.23, 7.4, 4.83], [1.63, 4.12, 12.74], [4.05, 2.92, 6.04], [13.36, 14.23, 2.74], [14.31, 2.63, 9.22]], "S": [[3.65, 12.79, 8.08], [2.22, 2.57, 3.42], [8.83, 11.24, 6.32], [4.97, 7.62, 9.42], [8.22, 3.49, 6.19], [5.34, 1.04, 6.25], [9.28, 1.55, 0.33], [9.39, 6.8, 13.64], [0.47, 6.17, 8.68], [0.07, 3.45, 0.09], [11.19, 2.78, 7.68], [4.88, 8.96, 4.53], [8.6, 2.5, 10.65], [6.61, 12.41, 13.3], [0.38, 6.39, 0.61], [12.19, 2.52, 12.08], [4.27, 7.6, 5.88], [0.61, 10.04, 9.66], [6.92, 13.44, 8.19], [3.36, 1.71, 1.98], [7.14, 12.51, 9.99], [14.22, 9.3, 4.49], [2.24, 5.94, 9.63], [2.21, 2.63, 9.77], [4.91, 4.37, 7.59], [3.98, 10.1, 12.78], [6.05, 2.47, 12.8], [11.46, 6.23, 9.73], [6.14, 10.73, 10.01], [2.28, 10.8, 2.9], [13.61, 0.56, 9.88], [9.04, 7.9, 5.48], [13.3, 1.88, 13.73], [9.87, 10.21, 14.04], [14.06, 11.74, 0.77], [12.16, 12.53, 12.47], [14.1, 12.31, 13.09], [7.06, 9.08, 12.97], [10.97, 10.61, 1.39], [6.26, 13.89, 0.38], [13.26, 11.29, 9.42], [8.49, 12.96, 5.25], [3.08, 7.75, 10.25], [10.06, 10.91, 10.46], [8.86, 4.56, 2.34]], "Se": [[1.46, 10.05, 7.63], [5.18, 8.82, 7.61], [11.44, 5.01, 4.82], [10.97, 7.42, 2.41], [1.49, 8.3, 0.27], [11.57, 13.94, 6.75], [4.15, 11.28, 10.92], [11.06, 13.57, 3.15], [10.16, 0.82, 8.21], [13.03, 1.94, 3.99], [7.56, 1.12, 3.12], [13.05, 9.8, 1.03], [6.59, 12.28, 4.33], [0.59, 1.89, 7.01], [6.75, 5.81, 11.68], [2.08, 13.48, 9.47], [3.42, 10.72, 4.74], [3.58, 4.37, 14.12], [2.98, 13.1, 14.3], [2.19, 1.95, 11.88], [3.54, 7.92, 1.32], [6.22, 5.99, 1.01], [7.58, 10.58, 3.03], [3.79, 12.25, 1.96], [1.85, 0.8, 0.57], [5.52, 3.88, 4.33], [9.99, 9.4, 8.86], [7.47, 1.04, 11.81], [12.44, 6.09, 11.7], [6.89, 3.1, 9.33], [9.66, 4.3, 7.77], [11.21, 4.38, 12.75], [12.93, 11.1, 4.72], [14.26, 13.03, 4.74], [0.33, 5.9, 2.77], [0.66, 6.46, 6.47], [2.37, 4.82, 3.3], [9.54, 7.33, 9.86]]}}, "density": {"method": "The volume that VASP's r²SCAN+rVV10 gave after the learned potential's quench.", "known_error": "It was about 4% under the measured density in 32 chalcogenide glasses and films.", "g_per_cm3": 3.36}, "thermal_conductivity": {"method": "Calculated by the harmonic theory of Allen and Feldman, in r²SCAN+rVV10 without spin, by our plane-wave PAW DFT code. That relaxed the cell's atoms again at its volume, to 0.003 eV/Å, and found its force constants by perturbation theory, at 300 eV and Γ. They were interpolated to 4×4×4 wavevectors, with the long-ranged forces of the Born charges. A mode's diffusivity sums its couplings to the others by the heat flux, and we gave that sum's delta function a Gaussian's standard deviation of 0.47 meV, which is four spacings of the lower half of the modes. The modes have Bose–Einstein statistics, and the structure is frozen at every temperature. Anharmonicity, the long free paths of sound waves, any electrons' heat and a film's interfaces are left out.", "known_error": "It usually reads low, and it failed its check on changes. For about 35 chalcogenide glasses and films at room temperature, it gave a median of about 0.75 of the measured value, and 0.6 to 1.15 for eight in ten. Most bulk selenides read about 0.7, as did Ge₂Sb₂Te₅, the best-measured film, while one laboratory's films and two Te-rich glasses mostly read high. It followed the changes among bulk Ge–Ga–Se glasses, but among like tellurides it did worse than assuming none. Other temperatures are unchecked, and many such glasses soften or crystallise below 600 K.", "at_300_k_w_per_m_k": 0.134, "along_x_y_and_z_at_300_k_w_per_m_k": [0.139, 0.144, 0.119], "by_temperature_w_per_m_k": {"100 K": 0.123, "150 K": 0.129, "200 K": 0.132, "250 K": 0.133, "300 K": 0.134, "400 K": 0.135, "500 K": 0.135, "600 K": 0.135}}, "dielectric_response": {"method": "Perturbation theory in r²SCAN+rVV10 by our DFT code, on one shifted k-point, with the ions' part from the harmonic modes at Γ. One soft mode can dominate that part in a cell.", "known_error": "These weren't checked against measurements, and defect levels in a quenched cell's gap can inflate them. In 99 chalcogenide cells the electronic constant was a median 6% above that of a method in VASP, and the static one 9%.", "electronic_dielectric_constant": 6.14, "static_dielectric_constant": 7.66, "mean_born_charges_e": {"As": 1.73, "S": -0.57, "Se": -0.24}}, "run_times": ["r²SCAN+rVV10 relaxation, perturbation theory with a field and Allen–Feldman sums in our DFT code (103 atoms): 975 s on 16 vCPUs (AMD EPYC)."]}